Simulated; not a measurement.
{"formula": "Ca2CuO3", "space_group": "Immm", "property": "band gap and magnetic moments under pressure", "method": {"name": "r²SCAN, from cells of slightly less and more volume with the shape and atoms relaxed, at 0 K", "program": "dft", "known_error": "In our tests of r²SCAN on nine mostly stiff crystals without moments, the gap's dE/d ln V was on average 1.0 eV from the measured one and its dE/dP 7 meV per GPa, though a soft crystal's error per GPa can be many times that, and those tests say nothing of a magnet's slopes."}, "notes": ["The remaining notes are on the crystal's structure and ground state.", "r²SCAN can choose the wrong magnetic order, or give one to a crystal that really has none."], "caution": "Some of these results are doubtful; see the notes after them.", "values": {"gap_slope_with_pressure_meV_per_GPa": -1.0, "gap_slope_with_log_volume_eV": 0.12, "least_direct_gap_slope_with_log_volume_eV": -0.1, "log_moment_slope_with_log_volume": 0.19, "hydrostatic_bulk_modulus_GPa": 120}, "structure": {"cell": {"a": 3.248, "b": 3.774, "c": 12.141}, "sites": [["Ca", "4i", 0, 0, 0.3504], ["Cu", "2a", 0, 0, 0], ["O", "2d", 0.5, 0, 0.5], ["O", "4i", 0, 0, 0.1604]], "relaxed_in": "r²SCAN", "starting_structure": "a measured one from the Crystallography Open Database"}, "ground_state": {"method": "r²SCAN", "program": "dft", "energy_above_hull_meV_per_atom": 0, "band_gap_eV": 1.14, "magnetic_order": "antiferromagnetic"}, "notes_on_the_results": {"notes": ["With 2% less and more volume (steps of 0.02 in ln V), and the shape and atoms relaxed, in the same magnetic order, the pressure changes by +2.51 and −2.30 GPa, which is a bulk modulus of 120 GPa. Each 1% of volume changes a by 0.51%, b by 0.26% and c by 0.23%.", "The r²SCAN gap changes by −3 meV when squeezed and by +2 meV when stretched, so dE/d ln V is 0.12 eV and dE/dP is −1.0 meV per GPa.", "The least direct gap changes by +2 meV when squeezed and by −2 meV when stretched, so its dE/d ln V is −0.10 eV and its dE/dP is 0.8 meV per GPa.", "The integral of the spin density's size, which is 0.13 μB per atom, changes by −0.39% when squeezed and by +0.36% when stretched, so d ln m/d ln V is 0.19.", "A slope of under 1 eV in the volume is within the method's error, so even its sign is unsure.", "The remaining notes are on the crystal's structure and ground state.", "Without a U, the gap in r²SCAN of a compound with moments on an open d shell can be several times too narrow."]}, "run_times": {"this_property": ["r²SCAN relaxation in a fixed cell, 7 runs (12 atoms, 288 k-points, spin-polarised): from 30 s (1 step) to 82 s (5 steps) on 16 vCPUs, summing to 5.6 min.", "r²SCAN single point with band energies, 3 runs (12 atoms, 288 k-points, bands at 81 k-points, spin-polarised): 21 to 30 s each on 16 vCPUs, summing to 78 s.", "Together these used 1.8 vCPU-hours."]}}